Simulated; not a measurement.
{"formula": "AgVO3", "space_group": "Cm", "property": "doping limits", "method": {"name": "r²SCAN supercells of the charged native defects, at one k-point, corrected for their size, and set against HSE06's band edges", "program": "VASP 6.6.1, with our DFT code for the band edges and the permittivity, and pydefect 0.10.1 for the correction", "known_error": "Where two crystals' limits differed by 0.75 eV or more, the one with the lower value had reached the higher measured carrier density in 26 of 26 p-type pairs, mostly against three oxides, and 36 of 47 n-type ones, and in wide gaps the limits can be too hopeful by 0.7 eV or more."}, "notes": ["A limit is the Fermi level at which the first of these native defects costs nothing, and says nothing of whether a dopant dissolves or is shallow.", "Aligned by the mean electrostatic potential, HSE06's valence-band top lies 0.70 eV below r²SCAN's, and its conduction-band bottom 0.45 eV above r²SCAN's, whose gap is 1.70 eV with the supercell's settings. HSE06 can make a gap this wide too narrow, and both limits too hopeful. In our tests the limits were up to 0.7 eV too hopeful in main-group oxides and nitrides, and the gaps fell shortest in salts, while those of titanates and a tantalate were about right. The chemical potentials are bounded by the crystal's competing phases, calculated in our DFT code with r²SCAN at 0 K, and by O₂ at 1000 K and 1 bar, with free energies from CODATA and the NIST-JANAF tables. Any lower form of its own formula is ignored.", "The remaining notes are on the crystal's structure and ground state.", "r²SCAN puts Cu's and Ag's filled d levels too high, so such a compound's gap is typically 0.8 to 1.5 eV too narrow, and can close."], "structure": {"cell": {"a": 18.106, "b": 3.553, "c": 8.012, "beta": 104.64}, "sites": [["Ag", "2a", 0, 0, 0], ["Ag", "2a", 0.0988, 0, 0.7311], ["Ag", "2a", 0.2973, 0, 0.9079], ["Ag", "2a", 0.5508, 0, 0.3697], ["V", "2a", 0.2294, 0, 0.4303], ["V", "2a", 0.4205, 0, 0.6383], ["V", "2a", 0.6772, 0, 0.0944], ["V", "2a", 0.8719, 0, 0.3021], ["O", "2a", 0.1428, 0, 0.4645], ["O", "2a", 0.2005, 0, 0.1529], ["O", "2a", 0.2894, 0, 0.6247], ["O", "2a", 0.3601, 0, 0.3651], ["O", "2a", 0.4279, 0, 0.8517], ["O", "2a", 0.5129, 0, 0.6302], ["O", "2a", 0.5852, 0, 0.104], ["O", "2a", 0.6712, 0, 0.8814], ["O", "2a", 0.7389, 0, 0.3607], ["O", "2a", 0.8126, 0, 0.1024], ["O", "2a", 0.8989, 0, 0.575], ["O", "2a", 0.9587, 0, 0.27]], "relaxed_in": "r²SCAN", "starting_structure": "a calculated one from the Materials Project"}, "values": {"host_band_gap_eV": 2.85, "p_type_limit_above_valence_band_eV": null, "n_type_limit_below_conduction_band_eV": 0.78, "growth_for_these_limits": "the one that needs the least gas"}, "ground_state": {"method": "r²SCAN", "program": "our DFT code", "energy_above_hull_meV_per_atom": 0, "magnetic_order": "none"}, "notes_on_the_results": {"notes": ["The limits are from vacancies of Ag, V and O; interstitial Ag, V and O; the antisites O on Ag, O on V, Ag on O, V on O, V on Ag and Ag on V. Of the sites of Ag, V and O, only three each were calculated. Net charges are in brackets, with any spin. With its electrons paired, each is taken at its usual charges, or, if it has none, at growing charges of both signs, up to one that is too great for it, and beyond 4 only as far as its ions' full charges lead. Unpaired electrons are tried where one of those states has a level for them. A listed state needn't be the defect's stable one anywhere in the gap, and at a high charge may include carriers that the host traps beside it. The supercell has 80 atoms, and its images lie 10.5 Å apart. There, at one mean-value k-point, away from Γ, VASP relaxed 165 defect structures with PBEsol, and then, with r²SCAN, each defect's best at each charge that it held. A relaxation stops, often at its first step in the second functional, once it is predicted to gain under 4 meV more in the first or 8 meV in the second, and that gain is counted. One that runs out of steps may have up to 50 meV left. The size correction (after Kumagai and Oba) uses a static permittivity of 11 to 22 by axis.", "p-type limit: not settled, since the atoms didn't settle around one form of the O vacancy (2+), one form of Ag on O (3+) and one form of V on O (7+), which might pin first. The structures that did settle put it at 0.86 eV or more, counted from the valence-band top into the gap. With the Fermi level at that value, the O vacancy (2+) costs nothing. This is with chemical potentials, counted from the elements at 0 K, of 0.00 eV for Ag, −6.10 eV for V and −1.06 eV for O, in equilibrium with elemental Ag and solid AgV₃O₈ from the Materials Project. By these energies the crystal can't form from O₂ at 1000 K and 1 bar (−1.10 eV for O), so the growth that needs the least of that gas is taken, whether or not it is the best. For p-type doping it is usually the worst.", "In that growth, with the Fermi level at the valence-band top, the formation energies, in the order in which the donors would pin it, are −1.72 eV for the O vacancy (2+), −0.81 eV for interstitial Ag (+), −2.66 eV for V on Ag (4+), −1.93 eV for V on Ag (3+, spin 1/2), −1.41 eV for Ag on O (3+), −0.93 eV for Ag on O (2+, spin 1/2), −1.64 eV for interstitial V (5+), −0.27 eV for the O vacancy (+, spin 1/2), −0.91 eV for interstitial V (4+, spin 1/2), 0.26 eV for V on O (6+, spin 1/2), 0.72 eV for V on O (7+), 0.94 eV for V on O (5+), 1.59 eV for V on O (4+, spin 1/2), 2.85 eV for V on O (3+, spin 1), 1.52 eV for Ag on O (+), 4.14 eV for V on O (2+, spin 3/2), 3.14 eV for O on Ag (+), 5.64 eV for V on O (+, spin 2) and 7.96 eV for O on V (+). Where a defect costs more at a greater charge, by these energies it never takes that charge with the Fermi level in the gap. Around the O vacancy (2+), one O atom nearby moves 2.5 Å, into the empty site (so that the vacancy is then on that atom's site), and then has 1 V at 1.66 Å.", "n-type limit: 0.78 eV, counted from the conduction-band bottom into the gap. With the Fermi level there, the Ag vacancy (−) costs nothing. This is in the same growth.", "In that growth, with the Fermi level at the conduction-band bottom, the formation energies, in the order in which the acceptors would pin it, are −0.78 eV for the Ag vacancy (−), −0.38 eV for O on Ag (3−), −0.14 eV for interstitial O (2−), −0.27 eV for Ag on V (4−), 0.24 eV for Ag on V (3−, spin 1/2), 0.43 eV for the V vacancy (5−), 0.62 eV for the V vacancy (4−, spin 1/2), 0.66 eV for O on Ag (2−, spin 1/2), 2.00 eV for O on V (5−), 1.70 eV for O on V (4−, spin 1/2), 0.82 eV for O on Ag (−), 2.49 eV for O on V (3−), 2.73 eV for O on V (2−, spin 1/2), 1.60 eV for interstitial O (−, spin 1/2), 4.16 eV for O on V (−) and 9.37 eV for V on O (−). Where a defect costs more at a greater charge, by these energies it never takes that charge with the Fermi level in the gap. For a lower form of O on Ag (3−) there is only a rough estimate from PBEsol, by which it would pin the Fermi level later. Around the Ag vacancy (−), its 4 nearest O (at first 2.24 to 2.52 Å away) move about 0.1 Å outwards.", "O on Ag (3+), O on Ag (2+), O on V (3+) and O on V (2+) are left out, since each doesn't hold that charge here, and takes electrons from the valence band or from distant atoms. O on V (7−), O on V (6−), Ag on O (−), V on O (3−) and V on O (2−) are left out, since each doesn't hold that charge here, and gives electrons to the conduction band or to distant atoms. Whether a defect holds a charge was tested only in PBEsol or r²SCAN, so a state that is left out might be held with the Fermi level between r²SCAN's band edge and HSE06's. A hole or an electron in a wide orbital that is made of a band's own states is taken to move with that band's edge from r²SCAN to HSE06. The formation energies above include that change, which is 1.40 eV for O on Ag (+), 1.40 eV for O on V (+) and 0.91 eV for V on O (−)."]}, "run_times": {"this_property": ["Our DFT code, r²SCAN single point (20 atoms, 60 k-points): 25 s on 4 vCPUs (AMD EPYC).", "Our DFT code, HSE06 single point with band energies (20 atoms, 60 k-points, bands at 4 k-points): 3.6 min on 16 vCPUs (AMD EPYC).", "Our DFT code, r²SCAN single point with band energies (20 atoms, 96 k-points, bands at 4 k-points): 27 s on 4 vCPUs (AMD EPYC).", "Our DFT code, r²SCAN DFPT Γ-point phonons, permittivity and Born charges with their ground state (20 atoms, 80 k-points, further k-points of its own for the field's response): 7 s on one H100 GPU.", "pydefect, finite-size charge corrections, 204 runs: 2 to 5 s each on 4 vCPUs, summing to 8.8 min.", "Its runs, timed or not, include those on the perfect crystal, and any on an element, but not those behind its hull of competing phases."]}}